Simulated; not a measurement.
{"formula": "NaOsBr5", "space_group": "C2/c", "property": "relaxed structure and formation energy", "method": {"name": "r²SCAN+rVV10", "program": "dft"}, "notes": ["The values with spin–orbit coupling rest on a further run, with no atom moved and the spins started along c. All the others leave it out.", "The hull is built from a list of measured and predicted phases of these elements, in the same method. Most of those were relaxed by a learned potential and then loosely by DFT, which in a few left the potential's cell as it was.", "In our tests the cohesive energies of 22 transition metals missed by 0.4 eV per atom on average, and a compound carries its elements' errors in proportion.", "A label such as Br1 counts that element's sites, in the structure's order.", "The formation energy is relative to bcc Na, hcp Os and solid Br₂.", "Our list of phases has no other structure of this formula, so none was compared.", "Its gap is called direct or indirect in the zone of the magnetic cell, which is twice as large as the crystal's primitive cell and folds its bands.", "Without a U, the gap in r²SCAN+rVV10 of a compound with moments on an open d shell can be several times too narrow.", "The magnetic orders were compared without spin–orbit coupling, which is strong on Os, and can change which is lowest.", "r²SCAN+rVV10 can choose the wrong magnetic order, or give one to a crystal that really has none."], "caution": "Some of these results are doubtful; see the notes after them.", "values": {"formation_energy_eV_per_atom": -0.609, "energy_above_hull_meV_per_atom": 60, "cohesive_energy_eV_per_atom": 3.06, "band_gap_eV": 0.35, "gap_is_direct": true, "least_direct_gap_eV": 0.35, "density_g_per_cm3": 5.28, "volume_Å3_per_atom": 27.54, "magnetic_order": "antiferromagnetic", "kind_of_order_is_decided_in_this_method": true, "net_moment_μB_per_formula_unit": 0.0, "formation_energy_with_spin_orbit_eV_per_atom": -0.618, "band_gap_with_spin_orbit_eV": 0.37, "dimensions_of_bonding": 3, "is_polar": false, "nearest_neighbours_Å": {"Os–Br": 2.48, "Na–Br": 2.93}, "neighbours": {"Na": "7 Br at 2.93 to 3.50 Å [2 more Br at 3.91 Å]", "Os": "6 Br (4 at 2.48 and 2 at 2.50 Å) [OsBr₆ octahedron, angles 84 to 96°]", "Br1": "2 Os at 2.50 Å (127° apart) and 1 Na at 3.29 Å", "Br2": "1 Os at 2.48 Å and 1 Na at 2.93 Å", "Br3": "1 Os at 2.48 Å and 2 Na at 2.96 and 3.50 Å"}, "lowest_mixture_of_other_formulas": [{"formula": "OsBr4", "space_group": "Cmmm", "share_of_atoms": 0.714, "formation_energy_eV_per_atom": -0.218, "structure_is_by_analogy": true}, {"formula": "NaBr", "space_group": "Fm-3m", "share_of_atoms": 0.286, "formation_energy_eV_per_atom": -1.8, "structure_is_from": "the Materials Project"}], "energy_above_that_mixture_meV_per_atom": 60}, "structure": {"cell": {"a": 7.976, "b": 11.381, "c": 8.977, "beta": 108.84}, "sites": [["Na", "4e", 0, 0.3868, 0.25], ["Os", "4a", 0, 0, 0], ["Br", "4e", 0, 0.0977, 0.25], ["Br", "8f", 0.1289, 0.1879, 0.625], ["Br", "8f", 0.1977, 0.4216, 0.9564]], "relaxed_in": "r²SCAN+rVV10", "before_relaxation": {"source": "a calculated one from the Alexandria database", "space_group": "C2/c", "cell": {"a": 7.454, "b": 13.761, "c": 9.213, "beta": 101.35}, "sites": [["Na", "4e", 0, 0.46, 0.25], ["Os", "4a", 0, 0, 0], ["Br", "4e", 0, 0.0779, 0.25], ["Br", "8f", 0.1611, 0.1486, 0.6069], ["Br", "8f", 0.1992, 0.4142, 0.9916]]}}, "notes_on_the_results": {"notes": ["DFT reaches this structure both by itself and after a learned potential has taken the relaxation's first steps. No distortion of lower symmetry was looked for, except any that an order of spins or orbitals brings, so the crystal may be unstable against one.", "The crystal's relaxation moved far from the starting structure.", "Through its 7 Br, Na shares edges with 2 Na and 2 Os, and corners with 4 Os. Through its 6 Br, Os shares edges with 2 Na, and corners with 4 Na and 2 Os (Os–Br–Os 127°).", "The crystal's strongest bonds, judged by their lengths, formed layers before its relaxation, and now form a three-dimensional network. A bond that joins them, Na–Br, has shortened from 5.26 to 3.29 Å.", "Spin–orbit coupling changes the gap by at most a third, and on average narrows the direct gaps by under a third of the least one, so the bands are taken not to be inverted by it.", "By the formula's charges, its Os has four 5d electrons, and in an octahedron spin–orbit coupling usually leaves such an ion with no moment (J = 0). So the real crystal may well have no moments on Os, and no order of them. In our tests K₂OsBr₆ and Ba₂YIrO₆ kept their moments even with the coupling, though both are really non-magnetic (Warzanowski et al., doi:10.1103/PhysRevB.108.125120, 2023; and Hammerath et al., arXiv:1707.06027, 2017)."], "on_the_method": {"known_error": "On compounds with a large volume per atom in our tests, it missed measured formation enthalpies by 0.06 eV per atom and volumes by 1.7% on average. Its competing phases and elements may have used any of our builds. Put on one zero, their energies agreed within 0.13 meV per atom in nine of ten, but about one magnetic run in fifty ended in another state."}}, "run_times": {"relaxation_and_ground_state": ["The learned potential PET-MAD, first guess at the structure, which DFT may not use (14 atoms): 15 s on 4 vCPUs (Intel Xeon).", "r²SCAN+rVV10 single point (14 atoms, 24 k-points, spin-polarised): 21 s on 4 vCPUs (Intel Xeon).", "r²SCAN+rVV10 single point, 20 runs: from 5 s (14 atoms, 84 k-points, light settings) to 57 s (28 atoms, 120 k-points, spin-polarised) on 16 vCPUs (Intel Xeon), summing to 7.1 min.", "r²SCAN+rVV10 relaxation, 4 runs (14 atoms, spin-polarised): from 8 s (45 k-points, 2 steps) to 57 s (100 k-points, 9 steps) on 16 vCPUs (Intel Xeon), summing to 2.4 min.", "r²SCAN+rVV10 single point with band energies, 4 runs (28 atoms, spin-polarised): from 44 s (20 k-points, bands at 14 k-points) to 2.4 min (120 k-points, bands at 20 k-points) on 16 vCPUs (Intel Xeon), summing to 5.9 min.", "r²SCAN+rVV10+SOC single point with band energies, 2 runs (28 atoms, 20 k-points): 66 s (bands at 14 k-points) and 1.8 min (with a search for the band edges over many further k-points) on 16 vCPUs (Intel Xeon).", "Together these used 4.9 vCPU-hours."]}}